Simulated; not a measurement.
{"formula": "V4SiSe4S4", "space_group": "F-43m", "property": "band gap and magnetic moments under pressure", "method": {"name": "r²SCAN, from cells of slightly less and more volume with the shape and atoms relaxed, at 0 K", "program": "dft", "known_error": "In our tests of r²SCAN on nine mostly stiff crystals without moments, the gap's dE/d ln V was on average 1.0 eV from the measured one and its dE/dP 7 meV per GPa, though a soft crystal's error per GPa can be many times that, and those tests say nothing of a magnet's slopes."}, "notes": ["The remaining notes are on the crystal's structure and ground state.", "r²SCAN can choose the wrong magnetic order, or give one to a crystal that really has none."], "caution": "Some of these results are doubtful; see the notes after them.", "values": {"gap_slope_with_pressure_meV_per_GPa": -25.2, "gap_slope_with_log_volume_eV": 1.38, "least_direct_gap_slope_with_log_volume_eV": 0.52, "log_moment_slope_with_log_volume": 1.45, "hydrostatic_bulk_modulus_GPa": 54.6}, "structure": {"cell": {"a": 10.074}, "sites": [["V", "16e", 0.3971, 0.3971, 0.3971], ["Si", "4a", 0, 0, 0], ["Se", "16e", 0.1323, 0.1323, 0.1323], ["S", "16e", 0.6234, 0.6234, 0.6234]], "relaxed_in": "r²SCAN", "starting_structure": "a calculated one, made by putting other elements into a structure from the Materials Project or the Crystallography Open Database and relaxing it with the learned potential PET-OMat"}, "ground_state": {"method": "r²SCAN", "program": "dft", "energy_above_hull_meV_per_atom": 25, "band_gap_eV": 0.28, "magnetic_order": "antiferromagnetic", "kind_of_order_is_decided_in_this_method": false}, "notes_on_the_results": {"notes": ["With 1% less and more volume (steps of 0.01 in ln V), and the shape and atoms relaxed, in the same magnetic order, the pressure changes by +0.56 and −0.54 GPa, which is a bulk modulus of 54.6 GPa.", "The r²SCAN gap changes by −14 meV when squeezed and by +14 meV when stretched, so dE/d ln V is 1.38 eV and dE/dP is −25.2 meV per GPa.", "The least direct gap changes by −5 meV when squeezed and by +5 meV when stretched, so its dE/d ln V is 0.52 eV and its dE/dP is −9.5 meV per GPa.", "The integral of the spin density's size, which is 0.57 μB per atom, changes by −1.49% when squeezed and by +1.42% when stretched, so d ln m/d ln V is 1.45.", "A slope of under 1 eV in the volume is within the method's error, so even its sign is unsure.", "The remaining notes are on the crystal's structure and ground state.", "The magnetic order is undecided, since the states that were compared may fill their orbitals differently.", "In its magnetic order, a distortion strains the crystal by up to 0.9% and shifts atoms by up to 0.02 Å, which is averaged out in the structure that is given.", "Calculated moments can open a gap as narrow as this crystal's in one that is really a metal, as r²SCAN's do in TaSe₂, though a real gap may also be wider."]}, "run_times": {"this_property": ["r²SCAN relaxation in a fixed cell, 5 runs (26 atoms, 72 k-points, spin-polarised): from 38 s (2 steps) to 80 s (6 steps) on 16 vCPUs, summing to 4.8 min.", "r²SCAN single point with band energies, 3 runs (26 atoms, 72 k-points, bands at 47 k-points, spin-polarised): 58 to 73 s each on 16 vCPUs (AMD EPYC), summing to 3.2 min.", "Together these used 2.1 vCPU-hours."]}}